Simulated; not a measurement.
{"formula": "BaFeSi4O10", "space_group": "P4/ncc", "property": "magnetic ground state among collinear orders", "method": {"name": "r²SCAN+U (U = 2.5 eV on Fe)", "program": "dft", "known_error": "On oxides and halides with a U in our tests, it told rightly whether a magnet has a net moment or is an antiferromagnet in 158 of 184, missed measured ordered moments by 0.3 μB on average, and gave an order to 10 of 11 that really have none. Its competing phases and elements may have used one too. Put on one zero, their energies agreed within 0.13 meV per atom in nine of ten, but about one magnetic run in fifty ended in another state."}, "notes": ["The moments are spins alone, and a site's is that within a sphere whose radius is about 0.4 of its atom's shortest bond.", "A label such as O3 counts that element's sites, in the structure's order.", "In our tests on oxides, the gap in r²SCAN with a U missed measured ones by 0.5 eV on average, and was about as often too wide as too narrow."], "caution": "Some of these results are doubtful; see the notes after them.", "values": {"magnetic_order": "ferromagnetic", "kind_of_order_is_decided_in_this_method": false, "net_moment_μB_per_formula_unit": 4.0, "magnetisation_T": 0.2, "site_moments_μB": {"Fe": 3.45, "O3": 0.04}, "list_of_orders": [{"order": "spins opposed in none of the Fe–Fe pairs at 6.12 Å and all at 7.38 Å", "energy_meV_per_magnetic_atom": -0.1}, {"order": "spins opposed in half of the Fe–Fe pairs at 6.12 Å and half at 7.38 Å", "energy_meV_per_magnetic_atom": 0.0}, {"order": "parallel spins", "energy_meV_per_magnetic_atom": 0}, {"order": "spins opposed in all of the Fe–Fe pairs at 6.12 Å and all at 7.38 Å", "energy_meV_per_magnetic_atom": 0.1}]}, "structure": {"origin_choice": 2, "cell": {"a": 7.553, "c": 16.181}, "sites": [["Ba", "4b", 0.75, 0.25, 0], ["Fe", "4c", 0.25, 0.25, 0.0926], ["Si", "16g", 0.0174, 0.0666, 0.3456], ["O", "8f", 0.529, 0.471, 0.25], ["O", "16g", 0.0035, 0.2204, 0.863], ["O", "16g", 0.0236, 0.1134, 0.0902]], "relaxed_in": "r²SCAN+U (U = 2.5 eV on Fe)", "starting_structure": "a measured one from the Crystallography Open Database"}, "ground_state": {"method": "r²SCAN+U", "program": "dft", "energy_above_hull_meV_per_atom": 0}, "notes_on_the_results": {"notes": ["By their coarse meshes of k-points, the list's energies can be several meV off.", "The lowest orders that were compared lie within 1 meV per magnetic atom of each other, so in this method the crystal would order only below about 10 K, if at all, unless other pairs of spins couple more strongly.", "The magnetic order is undecided, since the lowest states are too close to rank with confidence. One of them has opposed spins and no net moment, and the values are for another.", "No state is clearly lower than this one, of those found from six collinear starts. The list's distances and energies, per Fe, are from rougher runs with fewer k-points, on the structure relaxed from parallel spins. With the full k-points, and relaxed only where that promised a gain, the best other state lies 0.1 meV per Fe lower. That is so slight that parallel spins are shown by convention. The gap depends on the order: in r²SCAN+U and on the same k-points, another state, with opposed spins and no net moment, has a gap that is 0.17 eV wider. The list leaves out further states, from +0.1 up.", "The electrons with a U may settle in several states, and this is the lowest that a search found in this cell."]}}